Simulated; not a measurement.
{"subject": "BP with O on 6.25% of the P sites (2.7×10²¹ cm⁻³)", "series": ["Dopants on 6.25% of the P sites of BP (2.7×10²¹ cm⁻³)", "O on P in BP"], "host": {"name": "BP", "space_group": "F-43m", "conventional_vectors_ang": {"a": [4.536, 0.0, 0.0], "b": [0.0, 4.536, 0.0], "c": [0.0, 0.0, 4.536]}, "about": "Its lattice was relaxed beforehand in our DFT code, with r²SCAN.", "conduction_edge_at": "0.82 of the way from Γ to X", "valence_edge_at": "Γ"}, "cell": {"about": "One neutral dopant in a periodic cell with the undoped lattice, so the dopants form an ordered array, all of them substitutional, with no pairs, clusters or compensating defects. It doesn't show whether so much can be dissolved, or how much of it would be active in a real sample. In particular, one neutral dopant can't form a negative DX centre by taking another's electron.", "formula": "B16P15O", "nearest_dopants_apart_ang": 7.9, "vectors_ang": [[-4.536, 4.536, 4.536], [4.536, -4.536, 4.536], [4.536, 4.536, -4.536]]}, "structure": {"method": "r²SCAN in VASP 6.6.1 (our patched build), on a k-mesh of 4×4×4, shifted off Γ, with our own optimiser. PBEsol first relaxed 6 starts with no symmetry in a cell of 64 atoms: the dopant on its site, with its neighbours moved out or in, with a bond broken in either of two ways, and shaken. r²SCAN then relaxed the lowest few there, each with the symmetry that it nearly had, and the best once more with no symmetry and a bond stretched. The lowest, and up to three others that might be lower at this concentration, were then relaxed in this cell. A form with less symmetry is taken only if it's lower by about 0.03 eV. In r²SCAN, a dopant whose valence differs from the replaced atom's began with a moment, and unless one is given lost it, or was lower without it. A hybrid's own relaxation, which wasn't run, might trap a carrier that this leaves free.", "site": "P site, beside 4 B", "point_group": "3m", "keeps_the_site's_symmetry": false, "dopant's_move_ang": 0.44, "bonds_ang": ["B 1.659", "B 1.659", "B 1.659", "B 2.666"], "moment_bohr_magnetons": 1.0, "the_replaced_atom's_bonds_ang": ["B 1.964", "B 1.964", "B 1.964", "B 1.964"], "atoms_near_the_dopant_ang": ["O 0.000 0.000 0.000", "B 0.811 0.812 -1.198", "B 0.811 -1.198 0.812", "B -1.199 0.812 0.812", "B -1.539 -1.539 -1.539", "P 2.018 2.018 -0.228", "P 2.017 -0.228 2.018", "P -0.228 2.018 2.018", "P -0.267 -2.464 1.975", "P -0.267 1.975 -2.464", "P -2.464 -0.267 1.975", "P 1.975 -0.267 -2.464", "P 1.975 -2.464 -0.267", "P -2.464 1.975 -0.267", "B 0.874 3.166 0.874", "B 0.874 0.874 3.166", "B 3.166 0.874 0.874", "P -0.251 -2.530 -2.530", "P -2.530 -0.251 -2.530", "P -2.530 -2.530 -0.251", "B 3.153 -1.398 -1.398", "B -1.398 3.153 -1.398", "B -1.398 -1.397 3.153"]}, "lattice_strain": {"method": "r²SCAN in VASP 6.6.1 (our patched build): the doped cell's stress, less the undoped cell's and corrected for the plane waves' cutoff and the forces left on its atoms, over the host's stiffness. This is the strain that would free the cell, to first order, averaged over the dopant's orientations. It includes the free carriers' own effect. The bands below are at the undoped lattice, and the gap's further change is the undoped host's under this strain, in r²SCAN.", "known_error": "Against measured lattices, for 17 dopants in Si, Ge, diamond, GaAs, GaSb and two oxides, the median error in the strain over the dopants' density was 0.25 Å³, or 9%, with every sign right, which passed our check. In those oxides, Nb's in SrTiO₃ was 1% too large, and Sn's in In₂O₃ 37% too small. It has no layered host.", "mean_linear_strain_percent": -0.584, "linear_strain_over_the_dopants'_density_ang3": -2.18, "gap's_further_change_eV": -0.024}, "bands": {"method": "Each method is a self-consistent run in VASP 6.6.1 (our patched build) on the structure above, with a Gaussian smearing of 0.08 eV and no spin–orbit coupling. Our own script unfolds its orbitals by projecting them on the host's Bloch states. A doped cell's band edge is where most of the weight of the host's edge state has gone, so the dopant's own states may lie in the gap beyond it. Where the dopant splits degenerate states, an edge or valley is the mean of those that fold onto one k-point of the cell. Changes are from the same cell with no dopant, and an edge's own shift is against the mean potential at the cores of the host's atoms beyond the dopant's neighbours. A share on an atom is that of the weight within all the atoms' spheres. Carriers count as free where over half of their orbital (or 35%, if that gives a whole number of them) lies on the host's few states nearest the edge, or nearly all on its nearest dozen, and the edge itself holds some. Two filled orbitals that share one such state evenly count as one. The plane waves reach 430 eV, with the PAW files B_GW, O_GW and P_GW. The array folds host states near the conduction edge onto each other, and the dopant's self-consistent potential mixes them. The scattering potential is the root-mean-square matrix element between those that first become nearly level, about 0.10 eV from the edge and 1.39 Å⁻¹ apart, times the cell's volume. Where a second band is nearly level at the same wavevector, the mean includes the element with it too, which may be zero by symmetry. In the Born approximation the rate of scattering between them goes as its square. It isn't a mobility, and says nothing of scattering between other states. It's left out where the dopant mixes them strongly with further levels. Levels are from the doped cell's valence edge, and their ranges are over the k-points that were run. The dopant's own are the states with over a quarter of their weight on it, within the energies that were looked at. For these levels, an edge that isn't well defined is taken as the undoped cell's, aligned by the potential at the cores, or, in a cell with no free carriers or partly filled band, as its lowest empty level, if that is higher.", "known_error": "Which of a dopant's carriers are bound, and its own levels, weren't checked against measurements, and one dopant in a cell can't be a mixture of charge states. Mo on 6.25% of In₂O₃'s In sites has no free electrons here in HSE06, though measured Mo-doped films have 2 to 5×10²⁰ cm⁻³. In our tests on F in ZnO and Al in Si, a cutoff of 620 eV with finer grids moved the meta-GGAs' change of gap, Fermi level and mass by at most 1%. For Al in 54 atoms of Si, a finer k-mesh moved HSE06's by 3%, 1% and under 1%. The array's shape matters. For 147 dopants in two shapes of cell, scaled to one concentration, r²SCAN's change of gap differed by a median of 0.012 eV (28% of it), and for one in ten by over 0.04 eV, or more than its own size.", "HSE06, a screened hybrid": {"k_mesh": "3×3×3, through Γ", "spin": "It was started with a moment, and the array's moments are all parallel. An edge's level is the two spins' mean.", "outcome": "It gives no free carriers.", "moment_bohr_magnetons": {"cell": 1.0, "in_the_dopant's_sphere": 0.04, "in_its_neighbours'": 0.31}, "undoped_gap_eV": 1.964, "conduction_edge": {"shift_eV": 0.058, "weight_kept_percent": 58, "on_the_dopant_percent": 3.7, "split_in_the_minority_spin_between": [{"shift_eV": -0.135, "weight_percent": 58}, {"shift_eV": 0.591, "weight_percent": 35}], "minority_spin_over_majority_eV": -0.387}, "valence_edge": {"note": "It isn't well defined, since the dopant spreads its weight over levels that lie well apart.", "split_in_the_majority_spin_between": [{"shift_eV": -0.402, "weight_percent": 16}, {"shift_eV": -0.25, "weight_percent": 58}, {"shift_eV": 0.506, "weight_percent": 14}]}, "gap_between_the_cell's_filled_and_empty_bands_at_the_k_points_run_eV": 0.821, "scattering_potential_for_electrons_eV_ang3": 10.0, "impurity_bands_in_the_gap": [{"spin": "majority", "mean_eV": 0.65, "range_eV": [0.51, 0.73], "filled_percent": 100, "on_the_dopant_percent": 7, "on_its_neighbours_percent": 44, "can_hold_electrons": 1}], "energies_looked_at_eV": [-0.2, 5.0]}, "r²SCAN, a meta-GGA": {"k_mesh": "6×6×6, shifted off Γ", "spin": "It was started with a moment, and the array's moments are all parallel. An edge's level is the two spins' mean.", "outcome": "It gives no free carriers.", "moment_bohr_magnetons": {"cell": 1.0, "in_the_dopant's_sphere": 0.04, "in_its_neighbours'": 0.33}, "undoped_gap_eV": 1.412, "conduction_edge": {"shift_eV": 0.058, "weight_kept_percent": 59, "on_the_dopant_percent": 4.0, "split_in_the_minority_spin_between": [{"shift_eV": -0.134, "weight_percent": 59}, {"shift_eV": 0.573, "weight_percent": 34}], "minority_spin_over_majority_eV": -0.384}, "valence_edge": {"note": "It isn't well defined, since the dopant spreads its weight over levels that lie well apart.", "split_in_the_majority_spin_between": [{"shift_eV": -0.408, "weight_percent": 13}, {"shift_eV": -0.251, "weight_percent": 58}, {"shift_eV": 0.361, "weight_percent": 15}]}, "gap_between_the_cell's_filled_and_empty_bands_at_the_k_points_run_eV": 0.413, "scattering_potential_for_electrons_eV_ang3": 12.0, "impurity_bands_in_the_gap": [{"spin": "majority", "mean_eV": 0.49, "range_eV": [0.34, 0.6], "filled_percent": 100, "on_the_dopant_percent": 7, "on_its_neighbours_percent": 43, "can_hold_electrons": 1}], "energies_looked_at_eV": [-1.3, 4.3]}, "TASK, a meta-GGA made for band gaps": {"k_mesh": "6×6×6, shifted off Γ", "spin": "It was started with a moment, and the array's moments are all parallel. An edge's level is the two spins' mean.", "outcome": "It gives no free carriers.", "moment_bohr_magnetons": {"cell": 1.0, "in_the_dopant's_sphere": 0.03, "in_its_neighbours'": 0.36}, "undoped_gap_eV": 1.481, "conduction_edge": {"shift_eV": 0.084, "weight_kept_percent": 67, "on_the_dopant_percent": 3.4, "split_in_the_minority_spin_between": [{"shift_eV": -0.076, "weight_percent": 67}, {"shift_eV": 0.659, "weight_percent": 26}], "minority_spin_over_majority_eV": -0.32}, "valence_edge": {"note": "It isn't well defined, since the dopant spreads its weight over levels that lie well apart.", "split_in_the_majority_spin_between": [{"shift_eV": -0.507, "weight_percent": 13}, {"shift_eV": -0.298, "weight_percent": 58}, {"shift_eV": 0.391, "weight_percent": 15}]}, "gap_between_the_cell's_filled_and_empty_bands_at_the_k_points_run_eV": 0.58, "scattering_potential_for_electrons_eV_ang3": 14.0, "impurity_bands_in_the_gap": [{"spin": "majority", "mean_eV": 0.48, "range_eV": [0.31, 0.59], "filled_percent": 100, "on_the_dopant_percent": 7, "on_its_neighbours_percent": 43, "can_hold_electrons": 1}], "energies_looked_at_eV": [-1.3, 4.6]}, "LAK, a meta-GGA made for gaps and bonding": {"k_mesh": "6×6×6, shifted off Γ", "spin": "It was started with a moment, and the array's moments are all parallel. An edge's level is the two spins' mean.", "outcome": "It gives no free carriers.", "moment_bohr_magnetons": {"cell": 1.0, "in_the_dopant's_sphere": 0.04, "in_its_neighbours'": 0.34}, "undoped_gap_eV": 1.768, "conduction_edge": {"shift_eV": 0.042, "weight_kept_percent": 60, "on_the_dopant_percent": 4.1, "split_in_the_minority_spin_between": [{"shift_eV": -0.128, "weight_percent": 60}, {"shift_eV": 0.573, "weight_percent": 33}], "minority_spin_over_majority_eV": -0.339}, "valence_edge": {"note": "It isn't well defined, since the dopant spreads its weight over levels that lie well apart.", "split_in_the_majority_spin_between": [{"shift_eV": -0.343, "weight_percent": 16}, {"shift_eV": -0.25, "weight_percent": 58}, {"shift_eV": 0.534, "weight_percent": 12}]}, "gap_between_the_cell's_filled_and_empty_bands_at_the_k_points_run_eV": 0.633, "scattering_potential_for_electrons_eV_ang3": 14.0, "impurity_bands_in_the_gap": [{"spin": "majority", "mean_eV": 0.66, "range_eV": [0.51, 0.76], "filled_percent": 100, "on_the_dopant_percent": 7, "on_its_neighbours_percent": 45, "can_hold_electrons": 1}], "energies_looked_at_eV": [-1.3, 4.7]}, "agreement": "The methods agree on the number of free carriers."}, "run_times": ["PBEsol relaxation of a doped cell in VASP, 6 runs (64 atoms): 145 to 447 s each on 8 vCPUs (AMD EPYC, Intel Xeon).", "r²SCAN relaxation of a doped cell in VASP, 3 runs (32 to 64 atoms): 369 to 960 s each on 16 vCPUs (AMD EPYC, Intel Xeon).", "r²SCAN relaxation of a doped cell in VASP, 2 runs (64 atoms): 1,382 to 2,412 s each on 32 vCPUs (AMD EPYC).", "r²SCAN stress of the doped cell in VASP (32 atoms): 595 s on 16 vCPUs (AMD EPYC).", "r²SCAN stress of the undoped cell in VASP (32 atoms): 164 s on 8 vCPUs (AMD EPYC).", "r²SCAN bands of the doped cell in VASP (32 atoms): 445 s on 16 vCPUs (AMD EPYC).", "r²SCAN bands of the undoped cell in VASP (32 atoms): 249 s on 8 vCPUs (AMD EPYC).", "TASK bands of the doped cell in VASP (32 atoms): 616 s on 16 vCPUs (Intel Xeon).", "TASK bands of the undoped cell in VASP (32 atoms): 206 s on 8 vCPUs (Intel Xeon).", "LAK bands of the doped cell in VASP (32 atoms): 678 s on 16 vCPUs (Intel Xeon).", "LAK bands of the undoped cell in VASP (32 atoms): 309 s on 8 vCPUs (AMD EPYC).", "HSE06 bands of the doped cell in VASP (32 atoms): 1,371 s on 32 vCPUs (AMD EPYC).", "HSE06 bands of the undoped cell in VASP (32 atoms): 423 s on 32 vCPUs (Intel Xeon)."]}